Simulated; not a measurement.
{"formula": "Mg2Ir6B", "space_group": "Fm-3m", "property": "plasma frequency and Fermi velocity", "method": {"name": "r²SCAN", "program": "The DFT code and BoltzTraP2 26.3.1", "known_error": "In our tests on 28 metals, its plasma frequencies missed the measured ones by 13% in the median and were mostly too high, most of all in the magnets Fe and FeSn, at 1.7 and 2.6 times the measured."}, "notes": ["BoltzTraP2 interpolated the bands from 969 irreducible k-points. The sums over the Fermi surface are at 300 K, without spin–orbit coupling. The plasma frequency is Drude's, unscreened. All electrons are taken to have one mean free path λ, which isn't calculated. Correlations that make electrons heavier are left out."], "structure": {"cell": {"a": 7.948}, "sites": [["Mg", "8c", 0.25, 0.25, 0.25], ["Ir", "24e", 0.2603, 0, 0], ["B", "4a", 0, 0, 0]], "relaxed_in": "r²SCAN", "starting_structure": "a calculated one from the Alexandria database"}, "values": {"plasma_frequency_eV": 4.56, "rms_fermi_velocity_1e5_m_per_s": 3.97, "resistivity_times_mean_free_path_1e-16_ohm_m2": 10.2}, "ground_state": {"method": "r²SCAN", "program": "dft", "energy_above_hull_meV_per_atom": 43, "magnetic_order": "none"}, "notes_on_the_results": {"notes": ["On their own k-mesh, these sums have 0.70 states per eV and atom at the Fermi level."]}, "run_times": {"this_property": ["r²SCAN single point with band energies, 3 runs (9 atoms, 7×7×7 k-mesh): from 7 s (bands at 35 k-points) to 16 s (bands at 165 k-points) on 4 vCPUs (AMD EPYC), summing to 33 s.", "r²SCAN single point with band energies, 6 runs (9 atoms, 7×7×7 k-mesh): from 8 s (bands at 364 k-points) to 12 s (bands at 969 k-points) on 16 vCPUs (AMD EPYC), summing to 58 s.", "BoltzTraP2, band interpolation and Boltzmann transport, 5 runs (9 atoms): from 7 s (10 bands, 35 irreducible k-points) to 21 s (10 bands, 969 irreducible k-points) on 4 vCPUs (Intel Xeon), summing to 55 s.", "Together these used 21 vCPU-minutes."]}}